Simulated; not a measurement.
{"formula": "Li5OsO5", "space_group": "C2/m", "property": "electric field gradients and quadrupole couplings", "method": {"name": "r²SCAN", "program": "dft", "known_error": "These runs use the DFT code's usual PAW data, as the ground state did."}, "notes": ["The gradients are for atoms at rest. Vzz is the tensor's principal value of largest size. A coupling is the size of eQVzz/h, for the isotope's tabulated quadrupole moment Q (Stone, IAEA, INDC(NDS)-0833, 2021). A site's number counts its element's sites in the structure's order.", "Spin–orbit coupling is left out, which can move the gradients at and beside Os. In our tests it moved some heavy elements' by next to nothing, and Bi's in Bi₂Se₃ by over half.", "We haven't compared a gradient at Os with measurement, so the known error doesn't cover it.", "The gradients are those of the magnetic state, whose order, uneven filling of the orbitals or slight distortion can give a site a gradient or an asymmetry that the structure's symmetry forbids. Where it makes a site's atoms differ, the largest is given. An NQR line leaves out the hyperfine field of that order, which would split it.", "The gradient at Os depends on how its open d shell is filled, which spin–orbit coupling, left out here, can change. In our tests on four salts of Fe with nearly degenerate d orbitals, the splittings were mostly 1.6 to 3 times too large.", "The remaining notes are on the crystal's structure and ground state.", "With spin–orbit coupling a gap in r²SCAN is usually too narrow, so it needn't be nearer the real one than the gap without.", "The magnetic orders were compared without spin–orbit coupling, which is strong on Os, and can change which is lowest.", "r²SCAN can choose the wrong magnetic order, or give one to a crystal that really has none."], "caution": "The crystal's structure or ground state is in some doubt; see the notes after the results.", "values": {"sites": {"Li1": {"Vzz_1e21_V_per_m2": 0.41, "asymmetry": 0.27, "isotope": "7Li", "quadrupole_coupling_size_MHz": 0.395, "highest_NQR_line_MHz": 0.2}, "Li2": {"Vzz_1e21_V_per_m2": -0.144, "asymmetry": 0.26, "isotope": "7Li", "quadrupole_coupling_size_MHz": 0.139, "highest_NQR_line_MHz": 0.07}, "Li3": {"Vzz_1e21_V_per_m2": -0.162, "asymmetry": 0.26, "isotope": "7Li", "quadrupole_coupling_size_MHz": 0.157, "highest_NQR_line_MHz": 0.079}, "Os": {"Vzz_1e21_V_per_m2": 12.8, "asymmetry": 0.23, "Vzz_axis": "along b (towards a neighbouring O)", "isotope": "189Os", "quadrupole_coupling_size_MHz": 266, "highest_NQR_line_MHz": 134}, "O1": {"Vzz_1e21_V_per_m2": 8.94, "asymmetry": 0.14, "isotope": "17O", "quadrupole_coupling_size_MHz": 5.53, "highest_NQR_line_MHz": 1.65}, "O2": {"Vzz_1e21_V_per_m2": 6.22, "asymmetry": 0.02, "isotope": "17O", "quadrupole_coupling_size_MHz": 3.85, "highest_NQR_line_MHz": 1.16}, "O3": {"Vzz_1e21_V_per_m2": 6.18, "asymmetry": 0.21, "isotope": "17O", "quadrupole_coupling_size_MHz": 3.82, "highest_NQR_line_MHz": 1.14}}}, "structure": {"cell": {"a": 9.688, "b": 3.847, "c": 5.792, "beta": 108.29}, "sites": [["Li", "2a", 0, 0, 0], ["Li", "4i", 0.2862, 0, 0.1522], ["Li", "4i", 0.305, 0, 0.6403], ["Os", "2c", 0, 0, 0.5], ["O", "2d", 0, 0.5, 0.5], ["O", "4i", 0.1457, 0, 0.3257], ["O", "4i", 0.1539, 0, 0.8191]], "relaxed_in": "r²SCAN", "starting_structure": "a calculated one, made by putting other elements into a structure from the Materials Project or the Crystallography Open Database and relaxing it with the learned potential PET-OMat"}, "ground_state": {"method": "r²SCAN", "program": "dft", "energy_above_hull_meV_per_atom": 0, "magnetic_order": "antiferromagnetic"}, "notes_on_the_results": {"notes": ["By Löwdin's projections in the DFT code, Os's d orbitals hold 5.77 electrons, and dxy + dx²−y² − (dxz + dyz)/2 − dz² is +0.08, with z along the axis of Vzz. These counts move charge from anions to cations, so they compare only between sites with like neighbours, and to about 0.03 electron. A positive imbalance makes Vzz more positive, but uneven p orbitals, which aren't counted, often outweigh it.", "The remaining notes are on the crystal's structure and ground state.", "Without a U, the gap in r²SCAN of a compound with moments on an open d shell can be several times too narrow."]}, "run_times": {"this_property": ["r²SCAN single point with electric field gradients (22 atoms, 210 k-points, spin-polarised): 48 s on 4 vCPUs (Intel Xeon).", "r²SCAN single point (22 atoms, 210 k-points, spin-polarised): 36 s on 16 vCPUs (Intel Xeon).", "Together these used 13 vCPU-minutes."]}}